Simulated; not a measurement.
{"formula": "Ca4ScAg5", "space_group": "P4/mmm", "property": "relaxed structure and formation energy", "method": {"name": "r²SCAN", "program": "dft", "known_error": "On alloys and other crystals with few anions or none in our tests, it missed measured formation enthalpies by 0.05 eV per atom and volumes by 1.5% on average. Its competing phases and elements may have used any of our builds. Put on one zero, their energies agreed within 0.13 meV per atom in nine of ten, but about one magnetic run in fifty ended in another state."}, "notes": ["A learned potential took the relaxation's first steps, and DFT finished it. No distortion of lower symmetry was looked for, except any that an order of spins or orbitals brings, so the crystal may be unstable against one.", "The hull is built from a list of measured and predicted phases of these elements, in the same method. Most of those were relaxed by a learned potential and then loosely by DFT, which in a few left the potential's cell as it was.", "In our tests the cohesive energies of 22 transition metals missed by 0.4 eV per atom on average, and a compound carries its elements' errors in proportion.", "The states at the Fermi level are averaged over about 0.1 eV.", "A label such as Ca1 counts that element's sites, in the structure's order.", "The formation energy is relative to fcc Ca, hcp Sc (ferromagnetic in r²SCAN, unlike the real metal; the moments lower that metal by about 40 meV per Sc atom) and fcc Ag.", "Our list of phases has no other structure of this formula, so none was compared."], "structure": {"cell": {"a": 3.6, "c": 18.425}, "sites": [["Ca", "2g", 0, 0, 0.1909], ["Ca", "2g", 0, 0, 0.3974], ["Sc", "1a", 0, 0, 0], ["Ag", "1d", 0.5, 0.5, 0.5], ["Ag", "2h", 0.5, 0.5, 0.0814], ["Ag", "2h", 0.5, 0.5, 0.2956]], "relaxed_in": "r²SCAN", "before_relaxation": {"source": "a calculated one from the Alexandria database", "space_group": "P4/mmm", "cell": {"a": 3.647, "c": 18.315}, "sites": [["Ca", "2g", 0, 0, 0.1919], ["Ca", "2g", 0, 0, 0.398], ["Sc", "1a", 0, 0, 0], ["Ag", "1d", 0.5, 0.5, 0.5], ["Ag", "2h", 0.5, 0.5, 0.0825], ["Ag", "2h", 0.5, 0.5, 0.296]]}}, "values": {"formation_energy_eV_per_atom": -0.266, "energy_above_hull_meV_per_atom": 33, "cohesive_energy_eV_per_atom": 2.94, "band_gap_eV": 0.0, "states_at_fermi_level_per_eV_per_atom": 0.79, "unenhanced_sommerfeld_coefficient_mJ_per_K2_per_mol_of_atoms": 1.87, "density_g_per_cm3": 5.18, "volume_Å3_per_atom": 23.88, "magnetic_order": "none", "dimensions_of_bonding": 3, "is_polar": false, "nearest_neighbours_Å": {"Sc–Ag": 2.95, "Ca–Ag": 3.16}, "neighbours": {"Ca1": "8 Ag (4 at 3.19 and 4 at 3.25 Å), 1 Sc at 3.52 Å and 4 Ca at 3.60 Å", "Ca2": "8 Ag (4 at 3.16 and 4 at 3.17 Å) and 4 Ca at 3.60 Å", "Sc": "8 Ag at 2.95 Å, 2 Ca at 3.52 Å and 4 Sc at 3.60 Å", "Ag1": "8 Ca at 3.17 Å and 4 Ag at 3.60 Å", "Ag2": "4 Sc at 2.95 Å, 5 Ag (1 at 3.00 and 4 at 3.60 Å) and 4 Ca at 3.25 Å", "Ag3": "8 Ca (4 at 3.16 and 4 at 3.19 Å) and 4 Ag at 3.60 Å"}, "lowest_mixture_of_other_formulas": [{"formula": "CaAg", "space_group": "Pnma", "share_of_atoms": 0.8, "formation_energy_eV_per_atom": -0.308, "structure_is_by_analogy": true}, {"formula": "ScAg", "space_group": "Pm-3m", "share_of_atoms": 0.2, "formation_energy_eV_per_atom": -0.266, "structure_is_from": "the Materials Project"}], "energy_above_that_mixture_meV_per_atom": 33}, "notes_on_the_results": {"notes": ["The CaAg in the mixture lies 2 meV per atom below a measured form, which is in space group Cmcm (COD 1509163).", "No lower state came from starting with parallel or opposed spins."]}, "run_times": {"relaxation_and_ground_state": ["The learned potential PET-MAD, first guess at the structure, which DFT may not use (10 atoms): 11 s on 4 vCPUs (AMD EPYC).", "r²SCAN single point, 8 runs: from 7 s (10 atoms, 128 k-points, light settings) to 39 s (20 atoms, 64 k-points, spin-polarised, light settings) on 4 vCPUs (AMD EPYC), summing to 2.4 min.", "r²SCAN single point, 3 runs (20 atoms, spin-polarised, light settings): from 14 s (81 k-points) to 19 s (98 k-points) on 16 vCPUs (AMD EPYC), summing to 49 s.", "r²SCAN relaxation (10 atoms, 162 k-points, 4 steps): 10 s on 16 vCPUs (AMD EPYC).", "r²SCAN single point with band energies (10 atoms, 256 k-points, bands at 124 k-points): 15 s on 16 vCPUs (AMD EPYC).", "Together these used 30 vCPU-minutes."]}}